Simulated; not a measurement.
{"formula": "Ta2VPt3", "space_group": "Pmma", "property": "relaxed structure and formation energy", "method": {"name": "r²SCAN", "program": "dft", "known_error": "On magnetic metals in our tests, it missed measured formation enthalpies by 0.08 eV per atom and volumes by 2% on average. Its competing phases and elements may have used any of our builds. Put on one zero, their energies agreed within 0.13 meV per atom in nine of ten, but about one magnetic run in fifty ended in another state."}, "notes": ["A learned potential took the relaxation's first steps, and DFT finished it. No distortion of lower symmetry was looked for, except any that an order of spins or orbitals brings, so the crystal may be unstable against one.", "The values with spin–orbit coupling rest on a further run, with no atom moved and the spins started along c. All the others leave it out.", "The hull is built from a list of measured and predicted phases of these elements, in the same method. Most of those were relaxed by a learned potential and then loosely by DFT, which in a few left the potential's cell as it was.", "In our tests the cohesive energies of 22 transition metals missed by 0.4 eV per atom on average, and a compound carries its elements' errors in proportion.", "The states at the Fermi level are averaged over about 0.1 eV.", "A label such as Pt1 counts that element's sites, in the structure's order.", "The formation energy is relative to bcc Ta, bcc V and fcc Pt.", "Our list of phases has no other structure of this formula, so none was compared.", "r²SCAN can give a metal moments that are too large, or that the real one lacks, and can choose the wrong order."], "values": {"formation_energy_eV_per_atom": -0.693, "energy_above_hull_meV_per_atom": 0, "cohesive_energy_eV_per_atom": 6.96, "band_gap_eV": 0.0, "states_at_fermi_level_per_eV_per_atom": 0.5, "unenhanced_sommerfeld_coefficient_mJ_per_K2_per_mol_of_atoms": 1.17, "density_g_per_cm3": 17.67, "volume_Å3_per_atom": 15.64, "magnetic_order": "antiferromagnetic", "kind_of_order_is_decided_in_this_method": true, "net_moment_μB_per_formula_unit": 0.0, "formation_energy_with_spin_orbit_eV_per_atom": -0.691, "band_gap_with_spin_orbit_eV": 0.0, "states_at_fermi_level_with_spin_orbit_per_eV_per_atom": 0.5, "dimensions_of_bonding": 3, "is_polar": false, "nearest_neighbours_Å": {"Ta–Pt": 2.78, "V–Pt": 2.78}, "neighbours": {"Ta": "8 Pt at 2.78 to 2.85 Å, 3 Ta (2 at 2.78 and 1 at 2.89 Å) and 1 V at 2.79 Å [cuboctahedron]", "V": "8 Pt (4 at 2.78, 2 at 2.80 and 2 at 2.86 Å), 2 V at 2.78 Å and 2 Ta at 2.79 Å [anticuboctahedron]", "Pt1": "4 Ta at 2.78 Å, 4 Pt (2 at 2.78 and 2 at 2.80 Å) and 4 V (2 at 2.80 and 2 at 2.86 Å) [anticuboctahedron]", "Pt2": "2 V at 2.78 Å, 4 Pt (2 at 2.78, 1 at 2.80 and 1 at 2.81 Å) and 6 Ta (2 at 2.80, 2 at 2.84 and 2 at 2.85 Å) [cuboctahedron]"}, "lowest_mixture_of_other_formulas": [{"formula": "TaPt", "space_group": "P4/mmm", "share_of_atoms": 0.444, "formation_energy_eV_per_atom": -0.69, "structure_is_by_analogy": true}, {"formula": "TaPt2", "space_group": "Cmcm", "share_of_atoms": 0.333, "formation_energy_eV_per_atom": -0.817, "structure_is_from": "the Materials Project"}, {"formula": "V3Pt", "space_group": "Pm-3n", "share_of_atoms": 0.222, "formation_energy_eV_per_atom": -0.492, "structure_is_from": "the Materials Project"}], "energy_above_that_mixture_meV_per_atom": -5}, "structure": {"cell": {"a": 13.721, "b": 2.78, "c": 4.92}, "sites": [["Ta", "4i", 0.0861, 0, 0.1688], ["V", "2e", 0.25, 0, 0.5031], ["Pt", "2f", 0.25, 0.5, 0.9961], ["Pt", "4j", 0.0842, 0.5, 0.6625]], "relaxed_in": "r²SCAN", "before_relaxation": {"source": "a calculated one, made by putting other elements into a structure from the Materials Project or the Crystallography Open Database and relaxing it with the learned potential PET-OMat", "space_group": "Pmma", "cell": {"a": 13.724, "b": 2.792, "c": 4.944}, "sites": [["Ta", "4i", 0.0861, 0, 0.1675], ["V", "2e", 0.25, 0, 0.4961], ["Pt", "2f", 0.25, 0.5, 0.9936], ["Pt", "4j", 0.0861, 0.5, 0.6599]]}}, "run_times": {"relaxation_and_ground_state": ["The learned potential PET-OMat, first guess at the structure, which DFT may not use (12 atoms): 15 s on 4 vCPUs (Intel Xeon).", "r²SCAN single point, 19 runs: from 7 s (12 atoms, 48 k-points, spin-polarised) to 6.8 min (48 atoms, 72 k-points, spin-polarised, light settings) on 4 vCPUs, summing to 24 min.", "r²SCAN single point, 2 runs (spin-polarised): 16 s (12 atoms, 480 k-points) and 42 s (24 atoms, 120 k-points, light settings) on 16 vCPUs.", "r²SCAN relaxation, 2 runs (spin-polarised, 5 steps): 15 s (12 atoms, 200 k-points) and 61 s (24 atoms, 147 k-points) on 16 vCPUs.", "r²SCAN relaxation (24 atoms, 147 k-points, spin-polarised, 6 steps): 5 s on one H100 GPU.", "r²SCAN single point with band energies (24 atoms, 240 k-points, bands at 111 k-points, spin-polarised): 79 s on 16 vCPUs (AMD EPYC).", "r²SCAN single point with density of states (24 atoms, 81 k-points, 648-point k-mesh for the density of states, spin-polarised): 1.9 min on 4 vCPUs (Intel Xeon 6975P-C).", "r²SCAN+SOC single point with density of states (24 atoms, 81 k-points, 648-point k-mesh for the density of states): 39 min on 16 vCPUs (AMD EPYC).", "Together these used 13 vCPU-hours and 5 s of an H100."]}}